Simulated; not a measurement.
{"formula": "Li3Ho2YTe6", "space_group": "C2/m", "property": "refractive index and optical absorption", "method": {"name": "r²SCAN+rVV10 by independent particles, moved to HSE06's gap, without excitons, local fields, phonons or spin–orbit coupling", "program": "our DFT code", "known_error": "We have no test with 4f electrons held in the core, and in our tests on 54 other crystals with direct gaps over 1.2 eV, it missed the refractive index measured below the gap by 3% on average."}, "notes": ["If p, d or f levels of Te form a band edge, spin–orbit coupling mixes them, which can brighten a weak or forbidden transition, though not one that parity forbids. The 4f electrons of Ho are held in the core, so every transition from or to them is missing, and the real crystal can absorb light below these onsets.", "The onsets share the error of HSE06's gap. In our tests on six semiconductors with 4f electrons in the core, HSE06's gap was narrower than the measured one, mostly an edge of absorption, by 0.35 eV on average and by up to 0.6.", "Coordinates of k are in the reciprocal axes of the conventional cell.", "The remaining notes are on the crystal's structure and ground state.", "Ho is calculated as trivalent, with its 4f electrons held in the core, so their moment and levels are left out. Its PAW file is pslibrary's, regenerated with an added f projector that was set by agreement with VASP.", "The gap in r²SCAN+rVV10 is typically 20 to 30% too narrow, by our tests.", "With spin–orbit coupling a gap in r²SCAN+rVV10 is usually too narrow, so it needn't be nearer the real one than the gap without.", "The ground state's values with spin–orbit coupling are our DFT code's without it, plus the changes that VASP finds in r²SCAN, since our DFT code can't add it with our PAW files that hold 4f electrons in the core."], "caution": "Some of these results are doubtful; see the notes after them.", "values": {"refractive_index_at_long_wavelengths": 2.76, "electronic_permittivity": 7.59, "refractive_index_at_589_nm": 3.12, "refractive_index_at_589_nm_by_polarisation": {"perpendicular to the ab plane": 2.95, "along b": 3.2, "along a": 3.2}, "birefringence_at_long_wavelengths": 0.129, "birefringence_at_589_nm": 0.251, "abbe_number": null, "onset_of_direct_absorption_at_1_per_μm_eV": 2.83, "onset_above_band_gap_eV": 1.26, "onset_of_direct_absorption_at_10_per_μm_eV": 2.93, "direct_absorption_at_589_nm_per_μm": 0, "efficiency_of_an_ideal_solar_cell_0.5_μm_thick_by_direct_absorption_percent": 3.3}, "structure": {"cell": {"a": 7.458, "b": 12.919, "c": 7.436, "beta": 109.48}, "sites": [["Li", "2a", 0, 0, 0], ["Li", "4g", 0, 0.3338, 0], ["Ho", "4h", 0, 0.1667, 0.5], ["Y", "2d", 0, 0.5, 0.5], ["Te", "4i", 0.2496, 0, 0.7543], ["Te", "8j", 0.2479, 0.1675, 0.2458]], "relaxed_in": "r²SCAN+rVV10", "starting_structure": "a calculated one from the Alexandria database"}, "ground_state": {"method": "r²SCAN+rVV10", "program": "our DFT code", "energy_above_hull_meV_per_atom": 0, "magnetic_order_without_4f_moments": "none"}, "notes_on_the_results": {"notes": ["Every transition is moved up by 0.35 eV, which makes the least direct gap 2.24 eV, as in HSE06. The band gap in HSE06 is 1.57 eV, and without phonons nothing is absorbed between the two.", "The transition across r²SCAN+rVV10's least direct gap, at a point near k = (0, 0.74, 0), is forbidden or nearly so: its Kane energy 2|p|²/m is under 0.01 eV. The first transition at that point whose mean Kane energy is 1 eV or more lies 0.81 eV higher.", "Direct absorption that is under 1 per μm, but can still matter in a thick piece, begins at the least direct gap of 2.24 eV.", "The polarisations' onsets lie close together: their spread, from where one reaches 1 per μm to where all do, is 0.03 eV.", "Up to 9 eV, the mean ε₂, smoothed by 0.1 eV, has peaks of 18 at 3.1 eV and 12 at 5.7 eV.", "The mean index rises by 0.4619 from 656 to 486 nm, for an Abbe number of 4.6, which doesn't count, since the crystal absorbs at or near those wavelengths.", "Sunlight (AM1.5G) offers 26.5 mA/cm² above the band gap of 1.57 eV, of which a film 500 nm thick on a mirror, with no reflection at its front, absorbs 3.0 by direct transitions. With only the radiative loss of a perfect absorber with that gap, a film's efficiency would be 3.3%. With so indirect a gap a real film also absorbs with a phonon's help, as silicon does, and could be far more efficient.", "Spin–orbit coupling, which is left out, narrows the least direct gap by an estimated 0.12 eV, and may move the onsets by as much.", "The remaining notes are on the crystal's structure and ground state.", "The ground state's band edges weren't searched for again with spin–orbit coupling, so its gap with that may be too wide."]}, "run_times": {"this_property": ["Our DFT code, HSE06 single point with band energies (12 atoms, 60 k-points, bands at 3 k-points): 4.9 min on 32 vCPUs (Intel Xeon).", "Our DFT code, r²SCAN+rVV10 single point with independent-particle optics (12 atoms, 60 k-points, 30-point k-mesh for the optics, 145 bands, k·p interpolation between the k-points): 5.1 min on 4 vCPUs (Intel Xeon).", "Our DFT code, r²SCAN+rVV10 single point with independent-particle optics (12 atoms, 60 k-points, 1 k-point for the optics, 38 empty bands): 56 s on 4 vCPUs (Intel Xeon).", "Together these used 3.0 vCPU-hours."]}}